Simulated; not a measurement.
{"formula": "ZrSe2", "space_group": "P-3m1", "property": "the optical frequencies, with the atoms that move in each", "method": {"name": "lattice dynamics at Γ, starting from the crystal as relaxed in vdW-DF-cx", "program": "VASP 6.6.1", "run_in": "vdW-DF-cx", "as_run": ["VASP calculated the vibrations at Γ from displacements in vdW-DF-cx, for the relaxed crystal."], "in_general": "The harmonic frequencies at the zone centre of the primitive cell are calculated in the ground state's own method and magnetic order, for a metal or an insulator. They leave out the longitudinal shift, anharmonicity and the rest of the zone, so they can't show that a crystal is stable. Against 15 or more crystals' measurements, r²SCAN's and HSE06's highest frequency was typically 2 or 3% off, more if soft. Our DFT code gives the force constants, or VASP the forces on displaced atoms, from which our own scripts take them. The scripts impose the crystal's symmetry and the acoustic sum rule, and find the modes."}, "notes": ["VASP calculated the vibrations at Γ from displacements in vdW-DF-cx, for the relaxed crystal."], "structure": {"cell": {"a": 3.738, "c": 6.092}, "sites": [["Zr", "1a", 0, 0, 0], ["Se", "2d", "1/3", "2/3", 0.2623]], "relaxed_in": "vdW-DF-cx", "starting_structure": "a calculated one from the Materials Project"}, "values": {"lowest_optical_vibration_at_Γ_in_cm⁻¹": 110, "highest_vibration_at_Γ_without_the_longitudinal_shift_in_cm⁻¹": 248}, "notes_on_the_results": {"notes": ["Optical vibrations at Γ in cm⁻¹, each with the element that has the largest share of its kinetic energy: 110 (×2, 63% Zr), 144 (×2, 100% Se), 192 (100% Se), 248 (63% Zr). In a polar crystal these are the transverse frequencies.", "Each element's frequency in cm⁻¹, if one of its atoms moved in every primitive cell, all in step, with the other atoms held, as a root mean square over sites and directions: Zr 135 and Se 135. That leaves out the forces between an atom and its own copies, the nearest 3.7 Å away, so an atom that moved alone could be far faster. The root mean square of all the frequencies at Γ, with the three acoustic ones as zero, is 135 cm⁻¹."]}, "run_times": {"this_calculation": ["VASP, vdW-DF-cx forces in one displaced cell for Γ phonons, 4 runs (3 atoms, 3,300 k-points): 2.5 to 3.5 min each on 16 vCPUs (AMD EPYC), summing to 12 min."]}}